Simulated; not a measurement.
{"material": "HfO2 with Sc on 6.25% of the cation sites and compensating vacancies on 1.56% of the O sites, as a (001) film at -1% biaxial strain", "series": ["Fluorite oxides with 2 Sc on cation sites and 1 anion vacancy, in a cell of 32 formula units, as a (001) film at -1% strain: the host changes", "HfO2 with 2 X on cation sites and 1 anion vacancy, in a cell of 32 formula units, as a (001) film at -1% strain: the element X changes", "HfO2 with 2 Sc on cation sites and 1 anion vacancy, in a cell of 32 formula units, as a (001) film: the strain changes"], "method": "Plane-wave PAW DFT in our DFT code, with static nuclei, in a neutral periodic cell of 32 formula units, Hf30Sc2O63. Structures were searched with the learned potential PET-MAD, which also proposed the steps, and relaxed on r²SCAN+rVV10's forces at the k-point (¼, ¼, ¼). Values in r²SCAN, PBEsol and LDA are each relaxed again in that functional, on its own lattice, and HSE06's are single points on the r²SCAN+rVV10 structures. Energies, gaps and charges are taken on four k-points that include Γ, after a search for lower electronic states, which also tries spin in the main method, and in the others if the gap is narrow. A gap is between the last filled and the first empty level there, a defect's included. The smooth cutoff is centred at 570 eV, or 510 eV in HSE06. The film is a bulk cell with no surfaces, whose plane is held at this strain from the same composition's stress-free polar phase (positive is tensile). It can stretch and shear out of that plane. The polar phase's long axis is a, its polar and spacer layers alternate along b, and its polar axis is c. Space groups are those of the pure oxides. Each phase was tested for a plateau by relaxing its atoms further, towards 0.001 eV/Å, and then its cell if they moved, and any fall of over 0.5 meV per formula unit was kept. The cations are in one fixed quasi-random arrangement. Coordinations are Hoppe's effective ones, with their weighted bond lengths. PET-MAD tried each compensating vacancy or guest anion on each site in turn, separately in each stress-free phase. The search for the tetragonal phase leans against forms in which Hf and Zr lose their eighth bond, and of two searches for a sevenfold phase, one that keeps it whole is preferred to one that half collapses. Each rival phase is clamped to the same plane, in the lowest of the orientations that fit it best. The polar phase has the film's named orientation, and is listed again in its own lowest one, which is the fair match for its rivals. Lattices are in the first one's axes. The orientations that are tried follow the pure phase's shape and symmetry, so with dopants or vacancies an untried one can lie lower. The other methods keep the main one's orientations, which needn't be their lowest, as the functionals differ in how far they favour a denser one. A phase that wasn't found may last in an orientation that fits less well. Two cells' levels are lined up by the mean electrostatic potential at their O atoms. There is no vibrational, surface or interface energy.", "known_errors": ["The checks against measurements give mean differences, for r²SCAN+rVV10 unless another method is named. Our marks were set beforehand. A value's is in brackets, and changes between compositions or stresses have to be within 50% of their size, with 80% going the right way.", "The polar phase's lattice constants, against measured ones of HfO2 with Ce, Y or Zr and of ZrO2: 0.6% off on 16 values (mark 1%). This met our marks.", "The HSE06 gap, against a film of Hf0.5Zr0.5O2: 6% too high on 1 value (mark 10%). This met our marks.", "The tetragonal phase's energy over the monoclinic's at 0 K, against the heats of that change in hot HfO2 and ZrO2: 28% too high on 2 values (mark 30%); the change is 98% off. This missed our marks.", "Whether the dopants with which one lab found a high remanent polarisation (Y, La, Sr, Ba, Nd, Sm and Er) favour polar over monoclinic HfO2, at 6.25%, more than those with a low one (Al, Ga, In, Mg, Co and Ni): 42 of 42 pairs go the right way. This met our marks. The order within either group wasn't tested.", "Which way HfO2's phases move with more Y, Sr, Ba, Mg or Ce, against experiment: 5 of 6 go the right way. This met our marks. The wrong one is Mg's.", "Other dopants weren't checked, nor the effects of vacancies or strain.", "VASP's r²SCAN+rVV10 differs by 6% on 23 energies (of 36 meV per formula unit on average).", "In undoped crystals, on 33 energies (of 47 meV per formula unit on average), the differences from the RPA are 6% for r²SCAN+rVV10, 33% for r²SCAN, 13% for PBEsol, 35% for LDA and 50% for HSE06.", "A doped cell's stress-free phases are searched twice, the second time harder. So a lower form may remain.", "Another quasi-random arrangement of the dopants changed 84 energies between phases by 24% on average, and 28 meV per formula unit at most."], "energy_over_the_polar_phase_meV_per_formula_unit": {"monoclinic (P2₁/c)": {"r²SCAN+rVV10": -35.7, "r²SCAN": -50.4, "PBEsol": -50.0, "LDA": -39.5, "HSE06": -55.1, "methods_agree_on_the_sign": "yes"}, "antipolar orthorhombic (Pbca)": {"r²SCAN+rVV10": -21.0, "r²SCAN": -18.1, "PBEsol": -18.0, "LDA": -19.4, "HSE06": -17.5, "methods_agree_on_the_sign": "yes"}, "tetragonal (P4₂/nmc)": {"r²SCAN+rVV10": 58.2, "r²SCAN": 62.3, "PBEsol": 54.7, "LDA": 45.2, "HSE06": 54.4, "methods_agree_on_the_sign": "yes"}, "non-polar orthorhombic (Pbcn)": {"r²SCAN+rVV10": 74.7, "r²SCAN": 33.8, "PBEsol": 69.9, "HSE06": 6.0, "methods_agree_on_the_sign": "yes among these, but there is no value in LDA"}, "best-oriented polar": {"r²SCAN+rVV10": 0.0, "r²SCAN": 0.0, "PBEsol": 0.0, "LDA": 0.0, "HSE06": 0.0, "methods_agree_on_the_sign": "too close to tell"}}, "lowest_of_these": {"r²SCAN+rVV10": "monoclinic", "r²SCAN": "monoclinic", "PBEsol": "monoclinic", "LDA": "monoclinic", "HSE06": "monoclinic"}, "changes": {"from": "HfO2 with Sc on 6.25% of the cation sites and compensating vacancies on 1.56% of the O sites, as a (001) film at 0% biaxial strain", "the monoclinic (P2₁/c) phase's energy over that of the polar phase in the film's named orientation, in meV per formula unit": {"r²SCAN+rVV10": 3.2, "r²SCAN": 2.4, "PBEsol": 3.3, "LDA": 4.1, "HSE06": 2.8, "methods_agree_on_the_sign": "yes"}, "the antipolar orthorhombic (Pbca) phase's energy over that of the polar phase in the film's named orientation, in meV per formula unit": {"r²SCAN+rVV10": -6.8, "r²SCAN": -7.3, "PBEsol": -6.3, "LDA": -5.9, "HSE06": -7.0, "methods_agree_on_the_sign": "yes"}, "the tetragonal (P4₂/nmc) phase's energy over that of the polar phase in the film's named orientation, in meV per formula unit": {"methods_agree_on_the_sign": "no", "note": "In the other case the tetragonal cell has lost many of its eighth bonds."}, "the non-polar orthorhombic (Pbcn) phase's energy over that of the polar phase in the film's named orientation, in meV per formula unit": {"r²SCAN+rVV10": -20.1, "r²SCAN": -21.0, "PBEsol": -18.8, "HSE06": -21.0, "methods_agree_on_the_sign": "yes among these, but there is no value in LDA", "note": "The other case's record lists a doubt on this."}, "the best-oriented polar phase's energy over that of the polar phase in the film's named orientation, in meV per formula unit": {"r²SCAN+rVV10": 0.0, "r²SCAN": 0.0, "PBEsol": 0.0, "LDA": 0.0, "HSE06": 0.0, "methods_agree_on_the_sign": "too close to tell"}, "the polar phase's gap, in eV": {"r²SCAN+rVV10": -0.01, "r²SCAN": -0.01, "PBEsol": -0.01, "LDA": -0.01, "HSE06": -0.01, "methods_agree_on_the_sign": "too close to tell"}, "the polar phase's last filled and first empty levels, in eV": {"HSE06": [0.03, 0.02]}}, "phases": {"polar orthorhombic (Pca2₁)": {"search": "PET-MAD relaxed 17 starts, of which 17 kept this phase, and r²SCAN+rVV10 refined 1.", "r²SCAN+rVV10": {"a_b_c_A": [5.172, 4.969, 5.088], "angles_deg": [89.8, 89.8, 90.0], "volume_per_cation_site_A3": 32.68, "by_element": {"Sc": {"coordination": 6.3, "bond_A": 2.127, "bader_charge_e": 2.11}, "Hf": {"coordination": 6.7, "bond_A": 2.12, "bader_charge_e": 2.73}, "O": {"coordination": 3.4, "bond_A": 2.119, "bader_charge_e": -1.36}}, "mean_anion_shifts_from_fluorite_A": {"tetragonal_along_a": 0.332, "polar_along_c": 0.279, "antipolar_along_c": 0.28}, "mean_stress_in_the_plane_GPa": -4.9, "rms_shift_from_the_pure_phase_A": 0.08}, "r²SCAN": {"a_b_c_A": [5.188, 4.98, 5.102], "angles_deg": [89.8, 89.8, 90.0]}, "PBEsol": {"a_b_c_A": [5.169, 4.967, 5.087], "angles_deg": [89.8, 89.8, 90.0]}, "LDA": {"a_b_c_A": [5.123, 4.927, 5.043], "angles_deg": [89.8, 89.8, 90.0]}, "gap_eV": {"r²SCAN+rVV10": 3.88, "r²SCAN": 3.98, "PBEsol": 3.51, "LDA": 3.45, "HSE06": 5.05}, "lowest_sites_found": [{"what": "anion vacancy", "bonded_sites": ["Hf", "Hf", "Sc"], "nearest_dopant_A": 2.0}]}, "monoclinic (P2₁/c)": {"search": "PET-MAD relaxed 20 starts, of which 20 kept this phase, and r²SCAN+rVV10 refined 4.", "r²SCAN+rVV10": {"a_b_c_A": [5.172, 4.969, 5.291], "angles_deg": [98.4, 90.0, 90.0], "volume_per_cation_site_A3": 33.63, "by_element": {"Sc": {"coordination": 6.1, "bond_A": 2.114, "bader_charge_e": 2.1}, "Hf": {"coordination": 6.6, "bond_A": 2.113, "bader_charge_e": 2.71}, "O": {"coordination": 3.4, "bond_A": 2.113, "bader_charge_e": -1.36}}, "mean_stress_in_the_plane_GPa": -5.3}, "r²SCAN": {"a_b_c_A": [5.188, 4.98, 5.319], "angles_deg": [98.5, 90.0, 90.0]}, "PBEsol": {"a_b_c_A": [5.169, 4.967, 5.302], "angles_deg": [98.7, 90.0, 90.0]}, "LDA": {"a_b_c_A": [5.123, 4.927, 5.255], "angles_deg": [98.7, 90.0, 90.0]}, "gap_eV": {"r²SCAN+rVV10": 4.09, "r²SCAN": 4.16, "PBEsol": 3.7, "LDA": 3.63, "HSE06": 5.27}, "last_filled_and_first_empty_levels'_shifts_from_the_polar_phase_eV": {"HSE06": [-0.1, 0.12]}, "lowest_sites_found": [{"what": "anion vacancy", "bonded_sites": ["Hf", "Hf", "Sc"], "nearest_dopant_A": 2.0}]}, "antipolar orthorhombic (Pbca)": {"search": "PET-MAD relaxed 19 starts, of which 19 kept this phase, and r²SCAN+rVV10 refined 3.", "r²SCAN+rVV10": {"a_b_c_A": [5.172, 4.969, 5.082], "angles_deg": [90.1, 89.8, 90.0], "volume_per_cation_site_A3": 32.65, "by_element": {"Sc": {"coordination": 6.3, "bond_A": 2.132, "bader_charge_e": 2.11}, "Hf": {"coordination": 6.8, "bond_A": 2.124, "bader_charge_e": 2.73}, "O": {"coordination": 3.4, "bond_A": 2.123, "bader_charge_e": -1.36}}, "mean_stress_in_the_plane_GPa": -3.3}, "r²SCAN": {"a_b_c_A": [5.188, 4.98, 5.096], "angles_deg": [90.1, 89.8, 90.0]}, "PBEsol": {"a_b_c_A": [5.169, 4.967, 5.081], "angles_deg": [90.1, 89.8, 90.0]}, "LDA": {"a_b_c_A": [5.123, 4.927, 5.038], "angles_deg": [90.1, 89.8, 90.0]}, "gap_eV": {"r²SCAN+rVV10": 3.95, "r²SCAN": 4.05, "PBEsol": 3.59, "LDA": 3.53, "HSE06": 5.12}, "last_filled_and_first_empty_levels'_shifts_from_the_polar_phase_eV": {"HSE06": [-0.13, -0.05]}, "lowest_sites_found": [{"what": "anion vacancy", "bonded_sites": ["Hf", "Hf", "Sc"], "nearest_dopant_A": 2.0}]}, "tetragonal (P4₂/nmc)": {"search": "PET-MAD relaxed 18 starts, of which 18 kept this phase, and r²SCAN+rVV10 refined 4.", "r²SCAN+rVV10": {"a_b_c_A": [5.172, 4.969, 5.065], "angles_deg": [89.7, 90.0, 90.0], "volume_per_cation_site_A3": 32.54, "by_element": {"Sc": {"coordination": 6.4, "bond_A": 2.158, "bader_charge_e": 2.13}, "Hf": {"coordination": 6.7, "bond_A": 2.134, "bader_charge_e": 2.73}, "O": {"coordination": 3.4, "bond_A": 2.135, "bader_charge_e": -1.37}}, "mean_stress_in_the_plane_GPa": -3.3, "rms_shift_from_the_pure_phase_A": 0.09, "share_of_Hf_and_Zr_with_eight_bonds_of_those_that_vacancies_allow": 1}, "r²SCAN": {"a_b_c_A": [5.188, 4.98, 5.079], "angles_deg": [89.7, 90.0, 90.0]}, "PBEsol": {"a_b_c_A": [5.169, 4.967, 5.062], "angles_deg": [89.7, 90.0, 90.0]}, "LDA": {"a_b_c_A": [5.123, 4.927, 5.016], "angles_deg": [89.8, 90.0, 90.0]}, "gap_eV": {"r²SCAN+rVV10": 4.61, "r²SCAN": 4.65, "PBEsol": 4.13, "LDA": 4.12, "HSE06": 5.77}, "last_filled_and_first_empty_levels'_shifts_from_the_polar_phase_eV": {"HSE06": [-0.1, 0.62]}, "lowest_sites_found": [{"what": "anion vacancy", "bonded_sites": ["Hf", "Hf", "Hf", "Sc"], "nearest_dopant_A": 2.0}]}, "non-polar orthorhombic (Pbcn)": {"search": "PET-MAD relaxed 17 starts, of which 17 kept this phase, and r²SCAN+rVV10 refined 1.", "r²SCAN+rVV10": {"a_b_c_A": [5.172, 4.969, 5.63], "angles_deg": [90.2, 90.7, 90.0], "volume_per_cation_site_A3": 36.17, "by_element": {"Sc": {"coordination": 5.4, "bond_A": 2.082, "bader_charge_e": 2.12}, "Hf": {"coordination": 5.8, "bond_A": 2.079, "bader_charge_e": 2.73}, "O": {"coordination": 2.9, "bond_A": 2.08, "bader_charge_e": -1.37}}, "mean_stress_in_the_plane_GPa": 0.4}, "r²SCAN": {"a_b_c_A": [5.188, 4.98, 5.675], "angles_deg": [90.2, 90.3, 90.0]}, "PBEsol": {"a_b_c_A": [5.169, 4.967, 5.64], "angles_deg": [90.3, 90.7, 90.0]}, "gap_eV": {"r²SCAN+rVV10": 4.23, "r²SCAN": 4.25, "PBEsol": 3.95, "HSE06": 5.44}, "last_filled_and_first_empty_levels'_shifts_from_the_polar_phase_eV": {"HSE06": [-0.41, -0.02]}, "lowest_sites_found": [{"what": "anion vacancy", "bonded_sites": ["Hf", "Hf", "Sc"], "nearest_dopant_A": 2.0}]}, "best-oriented polar": {"search": "PET-MAD relaxed 20 starts, of which 20 kept this phase, and r²SCAN+rVV10 refined 3.", "r²SCAN+rVV10": {"a_b_c_A": [5.172, 4.969, 5.088], "angles_deg": [89.8, 89.8, 90.0], "volume_per_cation_site_A3": 32.68, "by_element": {"Sc": {"coordination": 6.3, "bond_A": 2.127, "bader_charge_e": 2.11}, "Hf": {"coordination": 6.7, "bond_A": 2.12, "bader_charge_e": 2.73}, "O": {"coordination": 3.4, "bond_A": 2.119, "bader_charge_e": -1.36}}, "mean_stress_in_the_plane_GPa": -4.9}, "r²SCAN": {"a_b_c_A": [5.188, 4.98, 5.102], "angles_deg": [89.8, 89.8, 90.0]}, "PBEsol": {"a_b_c_A": [5.169, 4.967, 5.087], "angles_deg": [89.8, 89.8, 90.0]}, "LDA": {"a_b_c_A": [5.123, 4.927, 5.043], "angles_deg": [89.8, 89.8, 90.0]}, "gap_eV": {"r²SCAN+rVV10": 3.88, "r²SCAN": 3.98, "PBEsol": 3.51, "LDA": 3.45, "HSE06": 5.05}, "last_filled_and_first_empty_levels'_shifts_from_the_polar_phase_eV": {"HSE06": [0.0, 0.0]}}}, "r²SCAN+rVV10_structure_of_the_polar_phase": {"cell_A": [[10.344, 0.0, 0.0], [0.0, 9.937, 0.0], [0.037, 0.032, 10.175]], "fractional_positions": {"Sc": "0.0155 0.0054 0.0021; 0.2247 0.5284 0.2600", "Hf": "0.0172 0.0098 0.4972; 0.9857 0.2418 0.2458; 0.9823 0.2393 0.7495; 0.0194 0.5090 0.0020; 0.0166 0.5089 0.5013; 0.9825 0.7433 0.2486; 0.9825 0.7414 0.7521; 0.2328 0.0126 0.2496; 0.2305 0.0058 0.7476; 0.2578 0.2319 0.9828; 0.2656 0.2421 0.5002; 0.2330 0.5091 0.7484; 0.2647 0.7416 0.9988; 0.2662 0.7429 0.5015; 0.5159 0.0088 0.0041; 0.5171 0.0056 0.5033; 0.5005 0.2346 0.2599; 0.4847 0.2401 0.7506; 0.5131 0.5092 0.9982; 0.5143 0.5113 0.4979; 0.4813 0.7398 0.2484; 0.4838 0.7401 0.7505; 0.7395 0.0068 0.2499; 0.7341 0.0091 0.7522; 0.7691 0.2397 0.9991; 0.7699 0.2415 0.5010; 0.7320 0.5108 0.2490; 0.7329 0.5089 0.7499; 0.7678 0.7398 0.9977; 0.7671 0.7405 0.5006", "O": "0.1365 0.1496 0.1227; 0.1206 0.1505 0.3729; 0.1303 0.1459 0.6223; 0.1188 0.1452 0.8688; 0.0848 0.4055 0.1770; 0.1838 0.4137 0.4357; 0.0648 0.4113 0.6823; 0.1858 0.4104 0.9297; 0.1260 0.6548 0.1248; 0.1162 0.6516 0.3773; 0.1317 0.6464 0.6258; 0.1182 0.6435 0.8749; 0.0653 0.9163 0.1913; 0.1877 0.9157 0.4326; 0.0651 0.9097 0.6772; 0.1838 0.9092 0.9272; 0.3805 0.1374 0.1278; 0.3724 0.1047 0.3749; 0.3822 0.1049 0.6250; 0.3683 0.0980 0.8742; 0.4275 0.3446 0.4180; 0.3157 0.3372 0.6816; 0.4287 0.3387 0.9325; 0.3768 0.6004 0.1256; 0.3681 0.6097 0.3767; 0.3814 0.6031 0.6252; 0.3676 0.6046 0.8740; 0.3191 0.8467 0.1753; 0.4353 0.8393 0.4313; 0.3169 0.8377 0.6813; 0.4364 0.8378 0.9332; 0.6373 0.1448 0.1281; 0.6240 0.1427 0.3796; 0.6328 0.1466 0.6273; 0.6156 0.1457 0.8786; 0.5548 0.4095 0.1797; 0.6791 0.4068 0.4263; 0.5647 0.4101 0.6781; 0.6815 0.4096 0.9304; 0.6286 0.6456 0.1244; 0.6176 0.6464 0.3741; 0.6305 0.6452 0.6239; 0.6188 0.6461 0.8741; 0.5629 0.9167 0.1865; 0.6862 0.9109 0.4331; 0.5651 0.9114 0.6832; 0.6819 0.9127 0.9353; 0.8832 0.1057 0.1253; 0.8710 0.1049 0.3744; 0.8818 0.1026 0.6239; 0.8654 0.1070 0.8726; 0.8177 0.3422 0.1806; 0.9342 0.3402 0.4290; 0.8158 0.3395 0.6795; 0.9360 0.3390 0.9320; 0.8805 0.6015 0.1251; 0.8665 0.6029 0.3743; 0.8812 0.6042 0.6257; 0.8681 0.6006 0.8750; 0.8135 0.8359 0.1803; 0.9340 0.8388 0.4321; 0.8136 0.8375 0.6834; 0.9320 0.8368 0.9301"}}, "notes_on_the_results": {"doubts": ["In LDA, the Pbcn phase relaxed to a structure nearer to the monoclinic phase. It ended 0.14 Å rms from the pure monoclinic phase, with 0 atoms over 0.7 Å from its sites, and 21% of the way to the tetragonal phase."]}, "run_times": ["one phase's search with PET-MAD, and its r²SCAN+rVV10 relaxations in our DFT code, 5 runs (95 atoms): 493 to 1,087 s each on 4 vCPUs (AMD EPYC).", "one phase's search with PET-MAD, and its r²SCAN+rVV10 relaxations in our DFT code, 5 runs (95 atoms): 920 to 1,996 s each on 8 vCPUs (AMD EPYC).", "tighter r²SCAN+rVV10 relaxations of the phases in our DFT code, 7 runs (95 atoms): 54 to 164 s each on 8 vCPUs (AMD EPYC 9755, Intel Xeon).", "one phase's r²SCAN+rVV10 relaxations in our DFT code as a clamped film, with starts and steps from PET-MAD, 6 runs (95 atoms): 194 to 662 s each on 8 vCPUs (AMD EPYC 9755).", "r²SCAN+rVV10 single points in our DFT code, with a search for lower electronic states and Bader charges (95 atoms): 2,618 s on 8 vCPUs (AMD EPYC 9755).", "the phases, bands and saddle relaxed again in r²SCAN, in our DFT code, with steps from PET-MAD (95 atoms): 2,204 s on 8 vCPUs (AMD EPYC 9755).", "tighter r²SCAN relaxations of the phases in our DFT code (95 atoms): 347 s on 8 vCPUs (AMD EPYC 9755).", "r²SCAN single points in our DFT code, with a search for lower electronic states (95 atoms): 1,293 s on 8 vCPUs (AMD EPYC 9755).", "the phases, bands and saddle relaxed again in PBEsol, in our DFT code, with steps from PET-MAD (95 atoms): 2,160 s on 8 vCPUs (AMD EPYC 9755).", "tighter PBEsol relaxations of the phases in our DFT code (95 atoms): 325 s on 8 vCPUs (AMD EPYC 9755).", "PBEsol single points in our DFT code, with a search for lower electronic states (95 atoms): 250 s on 8 vCPUs (AMD EPYC 9755).", "the phases, bands and saddle relaxed again in LDA, in our DFT code, with steps from PET-MAD (95 atoms): 2,111 s on 8 vCPUs (AMD EPYC 9755).", "tighter LDA relaxations of the phases in our DFT code (95 atoms): 212 s on 8 vCPUs (AMD EPYC 9755).", "LDA single points in our DFT code, with a search for lower electronic states (95 atoms): 191 s on 8 vCPUs (AMD EPYC 9755).", "HSE06 single points in our DFT code, with a search for lower electronic states (95 atoms): 90 s on one H100."]}